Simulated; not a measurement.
{"formula": "Sr3LaCo2Ta2O12", "space_group": "Pm", "property": "refractive index and optical absorption", "method": {"name": "r²SCAN+U by independent particles, moved to HSE06's gap, without excitons, local fields, phonons or spin–orbit coupling", "program": "dft", "known_error": "We have no test on magnets, and in our tests on 54 other crystals with direct gaps over 1.2 eV, it missed the refractive index measured below the gap by 3% on average."}, "notes": ["In a magnet one shift for all transitions is crude, and those within an ion's own shell, which colour many such crystals, are missing. r²SCAN+U misplaces the f levels of La, so the transitions from or to them are unreliable.", "The onsets share the error of HSE06's gap. In our tests on 44 magnetic insulators of 3d metals, HSE06 missed the measured gap, mostly an edge of absorption, by 0.7 eV on average, and was usually too wide.", "The remaining notes are on the crystal's structure and ground state.", "In our tests on oxides, the gap in r²SCAN with a U missed measured ones by 0.5 eV on average, and was about as often too wide as too narrow.", "r²SCAN+U can choose the wrong magnetic order, or give one to a crystal that really has none.", "With a U, an order of the d orbitals can distort a crystal far more than it really does."], "caution": "Some of these results are doubtful; see the notes after them.", "structure": {"cell": {"a": 5.701, "b": 5.632, "c": 15.727, "beta": 90.03}, "sites": [["Sr", "1a", 0, 0, 0], ["Sr", "1a", 0.0059, 0, 0.2508], ["Sr", "1a", 0.0149, 0, 0.7525], ["Sr", "1b", 0.4965, 0.5, 0.7513], ["Sr", "1b", 0.4988, 0.5, 0.2498], ["Sr", "1b", 0.5139, 0.5, 0.501], ["La", "1a", 0.0093, 0, 0.5018], ["La", "1b", 0.5081, 0.5, 0.9999], ["Co", "1a", 0.5013, 0, 0.1308], ["Co", "1a", 0.5059, 0, 0.3748], ["Co", "1a", 0.5086, 0, 0.6222], ["Co", "1b", 0.0033, 0.5, 0.8767], ["Ta", "1a", 0.5043, 0, 0.8751], ["Ta", "1b", 0.006, 0.5, 0.124], ["Ta", "1b", 0.0066, 0.5, 0.6297], ["Ta", "1b", 0.0101, 0.5, 0.3744], ["O", "1a", 0.431, 0, 0.4905], ["O", "1a", 0.4422, 0, 0.0071], ["O", "1a", 0.5596, 0, 0.2496], ["O", "1a", 0.5755, 0, 0.7555], ["O", "1b", 0.0739, 0.5, 0.4979], ["O", "1b", 0.081, 0.5, 0.0051], ["O", "1b", 0.935, 0.5, 0.7474], ["O", "1b", 0.9359, 0.5, 0.2509], ["O", "2c", 0.2442, 0.2549, 0.1442], ["O", "2c", 0.2476, 0.2548, 0.357], ["O", "2c", 0.2489, 0.2541, 0.6378], ["O", "2c", 0.2625, 0.2453, 0.8636], ["O", "2c", 0.7392, 0.2506, 0.9004], ["O", "2c", 0.7526, 0.2601, 0.1085], ["O", "2c", 0.7697, 0.2492, 0.3927], ["O", "2c", 0.7734, 0.2509, 0.6009]], "relaxed_in": "r²SCAN+U (U = 2.3 eV on Co)", "starting_structure": "a calculated one from the Materials Project"}, "values": {"refractive_index_at_long_wavelengths": 2.14, "electronic_permittivity": 4.59, "refractive_index_at_589_nm": 2.26, "refractive_index_at_589_nm_by_polarisation": {"along b": 2.17, "nearly perpendicular to the bc plane": 2.19, "at 5° from c": 2.42}, "birefringence_at_long_wavelengths": 0.125, "birefringence_at_589_nm": 0.247, "abbe_number": null, "onset_of_direct_absorption_at_1_per_μm_eV": 2.38, "onset_above_band_gap_eV": 0.41, "onset_of_direct_absorption_at_10_per_μm_eV": 3.39, "direct_absorption_at_589_nm_per_μm": 0.052, "efficiency_of_an_ideal_solar_cell_0.5_μm_thick_by_direct_absorption_percent": 12.7}, "ground_state": {"method": "r²SCAN+U", "program": "dft", "energy_above_hull_meV_per_atom": 0, "magnetic_order": "antiferromagnetic", "kind_of_order_is_decided_in_this_method": false}, "notes_on_the_results": {"notes": ["Every transition is moved up by 0.92 eV, which makes the least direct gap 1.99 eV, as in HSE06. The band gap in HSE06 is 1.97 eV, and without phonons nothing is absorbed between the two.", "The transition across r²SCAN+U's least direct gap is forbidden or nearly so: its Kane energy 2|p|²/m is under 0.01 eV. No transition at that point up to 3.0 eV higher has a mean Kane energy of 1 eV.", "Direct absorption that is under 1 per μm, but can still matter in a thick piece, begins at the least direct gap of 1.99 eV.", "Some polarisation reaches 1 per μm at 2.31 eV, and at 2.90 eV all of them do, a spread of 0.60 eV. The first polarisation lies at 21° from c and the last at 10° from a, 79° apart.", "Up to 9 eV, the mean ε₂, smoothed by 0.1 eV, has peaks of 0.65 at 2.7 eV, 2.0 at 3.7 eV and 5.6 at 7.0 eV.", "Light of 589 nm lies above the direct gap, so the index there is the real part of a complex one, which we haven't tested and which can change fast with the wavelength. The mean index rises by 0.1435 from 656 to 486 nm, for an Abbe number of 8.8, which doesn't count, since the crystal absorbs at or near those wavelengths.", "Sunlight (AM1.5G) offers 15.2 mA/cm² above the band gap of 1.97 eV, of which a film 500 nm thick on a mirror, with no reflection at its front, absorbs 8.3. With only the radiative loss of a perfect absorber with that gap, a film's efficiency would be 12.7%.", "The remaining notes are on the crystal's structure and ground state.", "The crystal's relaxation began in space group Pmm2 with 40 atoms in the primitive cell, and didn't keep that symmetry."]}, "run_times": {"this_property": ["HSE06 single point with band energies (80 atoms, 9 k-points, bands at 3 k-points, spin-polarised): 3.4 min on 32 vCPUs (Intel Xeon).", "r²SCAN+U single point with independent-particle optics (80 atoms, 40 k-points, 20-point k-mesh for the optics, 757 bands, k·p interpolation between the k-points, spin-polarised): 12 min on 16 vCPUs (AMD EPYC).", "r²SCAN+U single point with independent-particle optics (80 atoms, 40 k-points, 1 k-point for the optics, 287 empty bands, spin-polarised): 22 min on 16 vCPUs (AMD EPYC).", "Together these used 11 vCPU-hours."]}}